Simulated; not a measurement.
{"formula": "SrZn2As2", "space_group": "P-3m1", "property": "point defect", "of": {"defect": "Sr on Zn's site"}, "method": {"name": "HSE06 supercell at one k-point, with the atoms held where r²SCAN left them after a search in PBEsol, and corrected for its size", "program": "VASP 6.6.1, with our DFT code for the band gap and the permittivities, and pydefect 0.10.1 for the correction", "known_error": "This sort of defect wasn't checked systematically, but donors' levels deeper than 0.1 eV were 0.3 eV from measured ones on average, and anion vacancies' 0.5 eV."}, "notes": ["Charges from +2 to −2 were calculated, in a supercell of 50 atoms whose images lie 10.3 Å apart. There, at one mean-value k-point, away from Γ, VASP relaxed 15 defect structures with PBEsol, and then, with r²SCAN, the best at each charge that the defect held. A relaxation stops, often at its first step in the second functional, once it is predicted to gain under 4 meV more in the first or 8 meV in the second, and that gain is counted. One that runs out of steps may have up to 50 meV left. The size correction (after Kumagai and Oba) uses a static permittivity of 17 to 20 by axis.", "VASP then ran HSE06 on one of the defect's structures and on the perfect cell, with the atoms held. Those are the states that were stable in r²SCAN or might become so, and the hybrid hasn't tested any other charge. The valence-band top is the perfect cell's highest level, moved by r²SCAN's step from its k-point to the true top, and the gap of 1.1 eV is HSE06's by our DFT code.", "An electron that might trap itself beside it wasn't sought. Only the nearest neighbours are listed, so longer bonds may be left out."], "caution": "The crystal's structure or ground state is in some doubt; see the notes after the results.", "values": {"host_band_gap_eV": 1.14, "stable_charges": [0], "transition_levels": []}, "structure": {"cell": {"a": 4.214, "c": 7.271}, "sites": [["Sr", "1a", 0, 0, 0], ["Zn", "2d", "1/3", "2/3", 0.3713], ["As", "2d", "1/3", "2/3", 0.7278]], "relaxed_in": "r²SCAN", "starting_structure": "a calculated one from the Materials Project"}, "ground_state": {"method": "r²SCAN", "program": "our DFT code", "energy_above_hull_meV_per_atom": 0, "magnetic_order": "none"}, "notes_on_the_results": {"notes": ["The defect is neutral at every Fermi level, with no level found in the gap. No positive state was found to be stable in the gap. No negative state was found to be stable in the gap.", "Counting from the valence-band top, the study from r²SCAN's energies, in the same gap, has no level in the gap.", "At a charge of 0, it has 4 As at 2.80 to 2.83 Å and 3 Zn at 3.16 to 3.20 Å, where Zn had 4 As at 2.54 to 2.59 Å and 3 Zn at 3.07 Å.", "The remaining notes are on the crystal's structure and ground state.", "Learned potentials relaxed some other structures of this formula and put them higher, and DFT didn't calculate them, so one may still be lower.", "At its size, the gap in r²SCAN is typically 20 to 40% too narrow, by our tests, and can be under half the real one."]}, "run_times": {"this_property": ["Our DFT code, r²SCAN single point (5 atoms, 144 k-points): 5 s on 4 vCPUs (Intel Xeon 6975P-C).", "Our DFT code, HSE06 single point with band energies (5 atoms, 196 k-points, bands at 2 k-points): 94 s on 16 vCPUs (AMD EPYC 7R43).", "Our DFT code, r²SCAN single point with band energies (5 atoms, 196 k-points, bands at 4 k-points): 3 s on 4 vCPUs (Intel Xeon 6975P-C).", "Our DFT code, r²SCAN DFPT Γ-point phonons, permittivity and Born charges with their ground state (5 atoms, 375 k-points, further k-points of its own for the field's response): 43 s on 16 vCPUs (AMD EPYC).", "pydefect, finite-size charge corrections, 12 runs: 2 to 5 s each on 4 vCPUs, summing to 47 s.", "Its runs, timed or not, include those on the perfect crystal, and the semilocal search for the defect's structures."]}}